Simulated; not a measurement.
{"material": "amorphous Al₀.₉Nd₀.₁O₁.₀₉N₀.₂₇ on SiGe", "family": "amorphous insulators on silicon, germanium and other cubic channels", "design": {"channel": "SiGe", "host": "Al", "guest": "Nd", "share": 0.1, "nitrogen": 0.2}, "what": "one cell of amorphous Al₀.₉Nd₀.₁O₁.₀₉N₀.₂₇", "formula": "Al47Nd5N14O57", "method": "Quenched from the melt with the learned potential PET-MAD, which also gave the vibrations, and relaxed with its cell in r²SCAN (our DFT code). The gap with vibrations is from one snapshot, so its difference from the gap at rest is noisy. A gap is at Γ. It passes over one filled level for every 20 anions, and up to as many empty ones that are spread over fewer than ten atoms. Our DFT code is version 0.2.0, and VASP is version 6.6.1, in our patched build r10. PET-MAD gives forces in two ways, as the gradient of its energy and by a quicker direct prediction, which needn't agree with it. This cell was quenched with the gradient, and the glasses in the method's own check against measurements with the direct forces. The optical permittivity is from r²SCAN in VASP.", "check_against_measurements": {"summary": "This method failed its check, against internal photoemission from one group on 12 channels and photoemission from seven groups on silicon. Between channels, a change in the insulator's conduction edge over the channel's valence edge was 0.68 eV off (root mean square), where 0.5 was allowed and predicting no change gives 0.70. A change of insulator was 0.69 eV off for electrons, against 0.64, and 0.87 for holes, against 0.92. Without silica, both were about twice as far off as predicting no change. Against internal photoemission, the conduction edges of insulators other than silica lay 0.5 eV too low on silicon, on average, and 0.5 eV too high on germanium. Barriers for holes were 0.7 eV too high on average, and Al₂O₃'s and HfO₂'s on silicon 0.9 to 2.3 eV too high. Nine of the alloy channels weren't compared, SiGe among them. The channel's gap, which the barrier for electrons subtracts, is unchecked, as are the density, the permittivity and the bonds.", "properties": {}}, "known_limit": "Where our DFT code holds a lanthanide's 4f shell in the core, it uses pslibrary's PAW files with an added f projector. That projector was set by agreement with VASP, so a repeat in VASP isn't wholly independent.", "caveats": ["The learned potential treated Nd as La. DFT has Nd with its 4f shell in the core, so the edges leave out any 4f levels.", "By our own rule, a cell is partly crystallised if its cations' strongest Bragg peak is over half a perfect crystal's. Glassy ones have 0.15 to 0.4 of it, and some lie between.", "The hybrid's gaps of these glasses can miss those of real films by about 2 eV either way. Silica's is 9.9 eV against a measured 8.9 (Afanas'ev and Stesmans, 2000)."], "quench_ps": 13.8, "partly_crystallised": false, "density_g_cm3": 3.46, "optical_permittivity_zz": 3.149, "gap_ev": {"r2scan": 3.666, "hse06": 4.504, "dielectric_dependent_pbe0": 5.811, "dielectric_dependent_pbe0_with_vibrations": 5.532}, "cations": {"Al": {"anions_around": 4.191, "median_bond_angstrom": 1.809}, "Nd": {"anions_around": 6.2, "median_bond_angstrom": 2.465}}, "largest_force_left_ev_angstrom": 0.046, "structure_from_learned_potential": {"lattice_angstrom": [[11.431, 0.0, 0.0], [0.0, 11.431, 0.0], [0.0, 0.0, 11.431]], "sites_fractional": [["Al", 0.279, 0.558, 0.495], ["O", 0.7557, 0.9905, 0.1548], ["O", 0.0219, 0.6234, 0.3471], ["O", 0.0353, 0.2685, 0.5732], ["Al", 0.9861, 0.6405, 0.861], ["Al", 0.342, 0.1408, 0.0865], ["O", 0.769, 0.082, 0.8034], ["Al", 0.0294, 0.997, 0.4551], ["Al", 0.4009, 0.2123, 0.5268], ["Al", 0.4665, 0.697, 0.5803], ["Al", 0.1172, 0.4429, 0.7582], ["O", 0.7209, 0.6101, 0.0614], ["O", 0.8313, 0.3335, 0.9279], ["O", 0.2526, 0.2217, 0.4755], ["Nd", 0.0789, 0.2335, 0.2137], ["Al", 0.8228, 0.8559, 0.8167], ["Al", 0.5174, 0.9456, 0.4854], ["O", 0.5466, 0.6823, 0.7117], ["Al", 0.097, 0.5099, 0.0372], ["Al", 0.2453, 0.0596, 0.4275], ["N", 0.6575, 0.9705, 0.5653], ["Al", 0.413, 0.1552, 0.7833], ["O", 0.2638, 0.0027, 0.0939], ["O", 0.1282, 0.9587, 0.8531], ["O", 0.8062, 0.3456, 0.4561], ["O", 0.6824, 0.1377, 0.3231], ["O", 0.3587, 0.7278, 0.288], ["Nd", 0.0159, 0.6919, 0.5715], ["O", 0.4902, 0.6009, 0.1901], ["O", 0.1667, 0.4882, 0.9042], ["Nd", 0.3411, 0.3775, 0.9608], ["O", 0.4351, 0.4635, 0.797], ["O", 0.2208, 0.3229, 0.7754], ["Al", 0.8571, 0.2037, 0.8387], ["O", 0.2147, 0.7001, 0.4749], ["O", 0.8858, 0.9296, 0.9416], ["O", 0.0394, 0.6545, 0.0081], ["N", 0.1673, 0.9853, 0.5512], ["O", 0.4113, 0.0646, 0.4807], ["Al", 0.1459, 0.3414, 0.4959], ["Al", 0.6742, 0.0837, 0.6794], ["N", 0.8741, 0.7921, 0.1932], ["N", 0.747, 0.3479, 0.186], ["Al", 0.773, 0.8531, 0.5414], ["Al", 0.8304, 0.4311, 0.7951], ["Al", 0.7104, 0.8856, 0.2735], ["Nd", 0.136, 0.1347, 0.7101], ["Al", 0.5235, 0.7762, 0.8346], ["Al", 0.1557, 0.7154, 0.0967], ["Al", 0.0191, 0.0139, 0.9402], ["O", 0.8951, 0.1914, 0.1218], ["O", 0.2872, 0.8031, 0.7291], ["O", 0.4634, 0.8925, 0.1102], ["N", 0.5502, 0.902, 0.3315], ["O", 0.8507, 0.2952, 0.7122], ["Al", 0.2977, 0.9207, 0.6344], ["O", 0.6305, 0.4732, 0.3959], ["O", 0.8055, 0.5632, 0.3069], ["Al", 0.3384, 0.5791, 0.2392], ["Al", 0.6926, 0.6261, 0.4116], ["O", 0.5062, 0.3296, 0.2289], ["N", 0.1334, 0.8077, 0.2263], ["O", 0.7148, 0.1902, 0.5689], ["O", 0.6318, 0.4304, 0.6373], ["Al", 0.5701, 0.5199, 0.7417], ["Al", 0.4311, 0.9581, 0.2446], ["O", 0.2384, 0.7852, 0.983], ["Al", 0.7121, 0.6612, 0.9102], ["Al", 0.7484, 0.0688, 0.4557], ["N", 0.9682, 0.5077, 0.7714], ["O", 0.9031, 0.0959, 0.4971], ["O", 0.6688, 0.7263, 0.2693], ["O", 0.3971, 0.5602, 0.5949], ["Al", 0.6074, 0.3305, 0.1126], ["O", 0.6719, 0.8297, 0.8571], ["Al", 0.5331, 0.1965, 0.3086], ["O", 0.0962, 0.3857, 0.3569], ["Al", 0.1815, 0.8156, 0.8328], ["Al", 0.3485, 0.8916, 0.0103], ["N", 0.3444, 0.4889, 0.367], ["Al", 0.7541, 0.1562, 0.1784], ["Al", 0.7888, 0.6606, 0.1891], ["O", 0.5482, 0.6824, 0.4482], ["O", 0.4051, 0.2707, 0.6676], ["Al", 0.8853, 0.9181, 0.0997], ["O", 0.5487, 0.6636, 0.9381], ["Al", 0.6522, 0.3359, 0.5236], ["Al", 0.0725, 0.5062, 0.2632], ["O", 0.552, 0.102, 0.7623], ["Al", 0.5654, 0.575, 0.0614], ["N", 0.9976, 0.4292, 0.1306], ["Al", 0.2386, 0.7942, 0.3533], ["O", 0.0692, 0.7316, 0.7739], ["O", 0.2465, 0.2568, 0.1099], ["O", 0.997, 0.8446, 0.435], ["O", 0.4221, 0.8474, 0.56], ["Al", 0.8693, 0.3446, 0.0818], ["O", 0.3, 0.9392, 0.3306], ["O", 0.9947, 0.1489, 0.8735], ["Al", 0.3395, 0.4173, 0.6824], ["O", 0.3215, 0.0544, 0.714], ["O", 0.5425, 0.4311, 0.0205], ["O", 0.7908, 0.927, 0.3968], ["N", 0.2015, 0.5657, 0.1534], ["Al", 0.1467, 0.9653, 0.1999], ["O", 0.8512, 0.7112, 0.872], ["O", 0.7836, 0.7026, 0.5082], ["N", 0.4091, 0.1689, 0.9444], ["Al", 0.5133, 0.7373, 0.3027], ["O", 0.6359, 0.182, 0.0786], ["O", 0.7073, 0.5288, 0.8251], ["Al", 0.764, 0.4176, 0.3242], ["O", 0.4404, 0.8918, 0.8865], ["Nd", 0.5935, 0.03, 0.9525], ["O", 0.4328, 0.1121, 0.2211], ["Al", 0.8822, 0.2487, 0.5593], ["O", 0.0271, 0.9913, 0.0952], ["Al", 0.9933, 0.7675, 0.2983], ["Al", 0.4831, 0.4166, 0.3611], ["N", 0.1927, 0.4627, 0.5994], ["O", 0.8619, 0.8587, 0.6687], ["N", 0.5167, 0.2807, 0.4466], ["N", 0.1089, 0.062, 0.326]]}, "structure_after_r2scan": {"lattice_angstrom": [[11.53, 0.167, 0.023], [0.167, 11.502, -0.035], [0.023, -0.035, 11.211]], "sites_fractional": [["Al", 0.2737, 0.5595, 0.4957], ["O", 0.756, 0.9899, 0.1519], ["O", 0.0197, 0.6282, 0.3486], ["O", 0.0344, 0.2675, 0.5719], ["Al", 0.9917, 0.6361, 0.8569], ["Al", 0.3386, 0.142, 0.0886], ["O", 0.7508, 0.0916, 0.8122], ["Al", 0.0307, 0.0008, 0.4527], ["Al", 0.3982, 0.2143, 0.526], ["Al", 0.4649, 0.702, 0.5814], ["Al", 0.1274, 0.4276, 0.766], ["O", 0.7243, 0.6069, 0.062], ["O", 0.8344, 0.3331, 0.9336], ["O", 0.2523, 0.2216, 0.4692], ["Nd", 0.0862, 0.2431, 0.2228], ["Al", 0.8221, 0.8471, 0.8144], ["Al", 0.5181, 0.9481, 0.4877], ["O", 0.5484, 0.6814, 0.7112], ["Al", 0.1046, 0.5085, 0.0362], ["Al", 0.244, 0.0621, 0.4256], ["N", 0.6572, 0.9719, 0.5673], ["Al", 0.3992, 0.1578, 0.7828], ["O", 0.2585, 0.0079, 0.088], ["O", 0.1218, 0.9517, 0.846], ["O", 0.8031, 0.3448, 0.4593], ["O", 0.6839, 0.1391, 0.3218], ["O", 0.3601, 0.7294, 0.2946], ["Nd", 0.0092, 0.7009, 0.5662], ["O", 0.4913, 0.6035, 0.1897], ["O", 0.1852, 0.4851, 0.9058], ["Nd", 0.3474, 0.3724, 0.9618], ["O", 0.4369, 0.4701, 0.801], ["O", 0.1993, 0.2913, 0.7969], ["Al", 0.8472, 0.203, 0.8425], ["O", 0.207, 0.7008, 0.4752], ["O", 0.8825, 0.9228, 0.9361], ["O", 0.0479, 0.654, 0.0039], ["N", 0.1668, 0.9851, 0.5474], ["O", 0.4111, 0.0665, 0.4831], ["Al", 0.1484, 0.3399, 0.503], ["Al", 0.665, 0.0877, 0.6808], ["N", 0.8729, 0.7884, 0.1918], ["N", 0.7489, 0.3491, 0.1848], ["Al", 0.7716, 0.8545, 0.5396], ["Al", 0.8417, 0.4284, 0.8014], ["Al", 0.7099, 0.8841, 0.2711], ["Nd", 0.1234, 0.1295, 0.7143], ["Al", 0.5282, 0.777, 0.8356], ["Al", 0.1604, 0.7155, 0.0947], ["Al", 0.0119, 0.0053, 0.9352], ["O", 0.9051, 0.1938, 0.1343], ["O", 0.2868, 0.8017, 0.7239], ["O", 0.4592, 0.8956, 0.1071], ["N", 0.5514, 0.902, 0.331], ["O", 0.8485, 0.2945, 0.7137], ["Al", 0.2954, 0.9239, 0.6357], ["O", 0.6286, 0.4732, 0.395], ["O", 0.8058, 0.5604, 0.3116], ["Al", 0.3407, 0.5828, 0.2415], ["Al", 0.6921, 0.626, 0.4135], ["O", 0.5096, 0.3289, 0.2242], ["N", 0.135, 0.8107, 0.2258], ["O", 0.7117, 0.1898, 0.5707], ["O", 0.6134, 0.4291, 0.637], ["Al", 0.5739, 0.5224, 0.7507], ["Al", 0.4316, 0.9602, 0.2454], ["O", 0.2409, 0.7862, 0.9798], ["Al", 0.7174, 0.6582, 0.9097], ["Al", 0.748, 0.0694, 0.4561], ["N", 0.9795, 0.4966, 0.7817], ["O", 0.9017, 0.0968, 0.4974], ["O", 0.6699, 0.7259, 0.2686], ["O", 0.3924, 0.5708, 0.5939], ["Al", 0.6132, 0.3299, 0.1078], ["O", 0.674, 0.8269, 0.8577], ["Al", 0.5344, 0.1967, 0.3052], ["O", 0.0981, 0.3929, 0.3642], ["Al", 0.1798, 0.8097, 0.8274], ["Al", 0.3463, 0.8949, 0.0047], ["N", 0.3453, 0.489, 0.3679], ["Al", 0.7606, 0.1561, 0.177], ["Al", 0.792, 0.6573, 0.1915], ["O", 0.5492, 0.6835, 0.4496], ["O", 0.3958, 0.2773, 0.6695], ["Al", 0.8822, 0.9122, 0.0962], ["O", 0.5549, 0.661, 0.9357], ["Al", 0.6484, 0.334, 0.525], ["Al", 0.0755, 0.5106, 0.2653], ["O", 0.5373, 0.1012, 0.7553], ["Al", 0.57, 0.5728, 0.0612], ["N", 0.0028, 0.4326, 0.1319], ["Al", 0.2383, 0.7998, 0.3564], ["O", 0.0709, 0.7258, 0.7659], ["O", 0.2478, 0.2622, 0.1149], ["O", 0.9962, 0.8508, 0.4328], ["O", 0.4227, 0.8518, 0.5599], ["Al", 0.8766, 0.3452, 0.0878], ["O", 0.3008, 0.9417, 0.3293], ["O", 0.9813, 0.138, 0.8697], ["Al", 0.3618, 0.4342, 0.671], ["O", 0.3106, 0.0564, 0.7179], ["O", 0.5449, 0.4313, 0.0164], ["O", 0.7894, 0.9275, 0.395], ["N", 0.2039, 0.5678, 0.1562], ["Al", 0.1422, 0.9678, 0.1935], ["O", 0.8543, 0.7039, 0.8667], ["O", 0.7838, 0.7039, 0.5088], ["N", 0.4104, 0.1693, 0.9471], ["Al", 0.5144, 0.7387, 0.3018], ["O", 0.6454, 0.1825, 0.0725], ["O", 0.7152, 0.5262, 0.822], ["Al", 0.7629, 0.4174, 0.3258], ["O", 0.4413, 0.8932, 0.8812], ["Nd", 0.5854, 0.0366, 0.9476], ["O", 0.4329, 0.1131, 0.2206], ["Al", 0.8819, 0.2484, 0.5602], ["O", 0.0211, 0.9813, 0.0909], ["Al", 0.995, 0.7709, 0.2955], ["Al", 0.4844, 0.4166, 0.3591], ["N", 0.2053, 0.4534, 0.6084], ["O", 0.865, 0.8569, 0.6655], ["N", 0.5149, 0.2807, 0.4464], ["N", 0.1078, 0.0659, 0.3217]]}, "run_times": ["r²SCAN and HSE06 on the channel's crystal in our DFT code (8 atoms): 40 s on 16 vCPUs (AMD EPYC).", "melt and quench of the insulator on the channel with PET-MAD, 10 runs (247 atoms): 1,049 to 2,420 s each on 16 vCPUs (AMD EPYC).", "r²SCAN relaxation of the stack in our DFT code, 10 runs (247 atoms): 175 to 553 s each on 16 vCPUs (AMD EPYC, Intel Xeon).", "melt, quench and vibrations of the glass with PET-MAD, on its energy's gradient, 6 runs (123 atoms): 3,493 to 4,657 s each on 4 vCPUs (AMD EPYC).", "r²SCAN relaxation of the glass in our DFT code, 6 runs (123 atoms): 98 to 244 s each on 16 vCPUs (AMD EPYC).", "levels of the glass in our DFT code, once with HSE06 and twice with dielectric-dependent PBE0, 6 runs (123 atoms): 162 to 364 s each on 16 vCPUs (AMD EPYC, Intel Xeon)."]}